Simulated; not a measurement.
{"formula": "LaZrCu2", "space_group": "P4/mmm", "property": "relaxed structure and formation energy", "method": {"name": "r²SCAN", "program": "dft", "known_error": "On alloys and other crystals with few anions or none in our tests, it missed measured formation enthalpies by 0.05 eV per atom and volumes by 1.5% on average. Its competing phases and elements may have used any of our builds. Put on one zero, their energies agreed within 0.13 meV per atom in nine of ten, but about one magnetic run in fifty ended in another state."}, "notes": ["A learned potential took the relaxation's first steps, and DFT finished it. No distortion of lower symmetry was looked for, except any that an order of spins or orbitals brings, so the crystal may be unstable against one.", "The hull is built from a list of measured and predicted phases of these elements, in the same method. Most of those were relaxed by a learned potential and then loosely by DFT, which in a few left the potential's cell as it was.", "In our tests the cohesive energies of 22 transition metals missed by 0.4 eV per atom on average, and a compound carries its elements' errors in proportion.", "The states at the Fermi level are averaged over about 0.1 eV.", "The formation energy is relative to double hcp La, ω-Zr (lower in r²SCAN than its usual form) and fcc Cu.", "Our list of phases has no other structure of this formula, so none was compared."], "caution": "Some of these results are doubtful; see the notes after them.", "values": {"formation_energy_eV_per_atom": -0.09, "energy_above_hull_meV_per_atom": 73, "cohesive_energy_eV_per_atom": 4.44, "band_gap_eV": 0.0, "states_at_fermi_level_per_eV_per_atom": 0.86, "unenhanced_sommerfeld_coefficient_mJ_per_K2_per_mol_of_atoms": 2.03, "density_g_per_cm3": 7.27, "volume_Å3_per_atom": 20.41, "magnetic_order": "ferromagnetic", "kind_of_order_is_decided_in_this_method": true, "net_moment_μB_per_formula_unit": 0.81, "dimensions_of_bonding": 3, "is_polar": false, "nearest_neighbours_Å": {"Cu–Cu": 2.76, "Zr–Cu": 2.76, "La–Cu": 3.24}, "neighbours": {"La": "8 Cu at 3.24 Å, 4 La at 3.38 Å and 2 Zr at 3.57 Å", "Zr": "8 Cu at 2.76 Å, 4 Zr at 3.38 Å and 2 La at 3.57 Å", "Cu": "5 Cu (1 at 2.76 and 4 at 3.38 Å), 4 Zr at 2.76 Å and 4 La at 3.24 Å"}, "lowest_mixture_of_other_formulas": [{"formula": "LaCu", "space_group": "Pnma", "share_of_atoms": 0.5, "formation_energy_eV_per_atom": -0.162, "structure_is_from": "the Materials Project"}, {"formula": "Zr7Cu10", "space_group": "Cmce", "share_of_atoms": 0.327, "formation_energy_eV_per_atom": -0.183, "structure_is_from": "the Materials Project"}, {"formula": "Zr2Cu", "space_group": "I4/mmm", "share_of_atoms": 0.173, "formation_energy_eV_per_atom": -0.128, "structure_is_from": "the Materials Project"}], "energy_above_that_mixture_meV_per_atom": 73}, "structure": {"cell": {"a": 3.383, "c": 7.133}, "sites": [["La", "1a", 0, 0, 0], ["Zr", "1b", 0, 0, 0.5], ["Cu", "2h", 0.5, 0.5, 0.3066]], "relaxed_in": "r²SCAN", "before_relaxation": {"source": "a calculated one from the Alexandria database", "space_group": "P4/mmm", "cell": {"a": 3.407, "c": 7.13}, "sites": [["La", "1a", 0, 0, 0], ["Zr", "1b", 0, 0, 0.5], ["Cu", "2h", 0.5, 0.5, 0.3033]]}}, "notes_on_the_results": {"notes": ["DFT often gives a metal weak moments that the real one lacks, so this one's may not be real."]}, "run_times": {"relaxation_and_ground_state": ["The learned potential PET-MAD, first guess at the structure, which DFT may not use (4 atoms): 13 s on 4 vCPUs (Intel Xeon).", "r²SCAN single point, 13 runs: from 6 s (4 atoms, 384 k-points, light settings) to 77 s (8 atoms, 256 k-points, spin-polarised, light settings) on 4 vCPUs (AMD EPYC), summing to 5.0 min.", "r²SCAN single point (8 atoms, 1,350 k-points, spin-polarised): 22 s on 16 vCPUs (AMD EPYC).", "r²SCAN relaxation (4 atoms, 486 k-points, spin-polarised, 5 steps): 17 s on 4 vCPUs (AMD EPYC).", "r²SCAN relaxation, 2 runs (4 atoms, spin-polarised, 5 steps): 19 s (2,560 k-points) and 22 s (2,700 k-points) on 16 vCPUs (AMD EPYC).", "r²SCAN single point with band energies (4 atoms, 2,700 k-points, bands at 234 k-points, spin-polarised): 16 s on 16 vCPUs (AMD EPYC).", "Together these used 43 vCPU-minutes."]}}